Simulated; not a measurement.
{"material": "Fm-3m Rh(111) on Fd-3m YRh₂(111)", "family": "joints between two conductors", "design": {"substrate": "YRh2", "film": "Rh", "fit": 1}, "method": "One abrupt interface between two stoichiometric slabs in vacuum, at 0 K, with the film strained to the substrate. Indices are on the axes of each space group's standard setting. Each crystal was relaxed beforehand in r²SCAN+rVV10 in VASP. The learned potential PET-MAD ranked its faces and endings, and with D3 chose the arrangement, and but for magnetic metals and some other magnets set the film's thinning and inner displacements and each slab's far face, which DFT holds as they are. r²SCAN+rVV10 in our DFT code (PAW, 480 eV, dipole correction) relaxed up to 6 Å on each side of the interface, and the same atoms of each slab alone, for up to three pairs of endings. The values are those of the pair with the highest work of separation less the cost of its two cuts, which is the potential's less what the bare slabs gain in DFT.", "check_against_measurements": {"summary": "The works were compared with published values for 30 pairs. The 6 pairs of solid elements, whose values rest on estimated surface energies, were 0.27 J/m² off (root mean square), but the 24 of a metal on a carbide, nitride or boride, mostly measured as liquid drops and then raised by 28% (the median by which the solid metals' calculated surface energies exceed their liquids' measured surface tensions), were 1.3 J/m² too high on average, and their differences hardly beat predicting none (1.15 against 1.26 J/m²). The work functions of 41 faces, nearly all of elements, were 0.31 eV off, and 0.11 eV too low on average. Works between other compounds, and the distance, are unchecked. About a fifth of the library was added after this comparison: most of its magnets, ordered alloys and semimetals, every crystal of over 24 atoms, and those with Pr, Nd or a noble gas.", "properties": {"work of separation": {"bar": "missed, with an error in a change of 1.18 J/m², against a bar of 0.45 and 1.44 for predicting no change", "least_change_taken_as_resolved": "1.45 J/m²"}, "contact potential": {"bar": "missed, with an error in a change of 0.41 eV, against a bar of 0.30 and 0.82 for predicting no change", "least_change_taken_as_resolved": "0.45 eV"}}}, "warnings": ["Nothing tests how far the two crystals would react in time, or whether this interface could be grown. Other faces, endings or oxygen contents can give very different values."], "substrate": {"formula": "YRh2", "space_group": "Fd-3m", "lattice_lengths_A": [7.482, 7.482, 7.482], "face": "(111)", "cells_in_the_ending": 1, "outer_planes_before_relaxing": "Y, Rh at 0.5 Å, Y at 1.1 Å, Rh₃ at 2.7 Å", "on_the_relaxed_bare_face": "each element's outermost atom lies at a depth of 0.0 Å for Y and 0.5 Å for Rh", "bare_work_function_eV": 3.65}, "film": {"formula": "Rh", "space_group": "Fm-3m", "lattice_lengths_A": [3.795, 3.795, 3.795], "face": "(111)", "cells_in_the_ending": 1, "outer_planes_before_relaxing": "Rh, Rh at 2.2 Å", "note": "The lattice lengths are the unstrained crystal's, and the bare levels the strained film's.", "bare_work_function_eV": 5.26}, "fit": "4 cells of Rh(111) on 1 of YRh₂(111), with [01-1] along [10-1], in 24.2 Å² and 42 atoms; the film is strained by −1.4% and −1.4% in the plane and +0.9% along its normal", "values": {"work_of_separation_J_per_m2": 4.28, "shortest_distance_across_A": 2.45, "contact_potential_eV": 1.61}, "standard_errors": {}, "definitions": {"work_of_separation_J_per_m2": "The energy to part the interface into two relaxed slabs, with the film still strained.", "shortest_distance_across_A": "The shortest distance between an atom of the substrate and one of the film.", "contact_potential_eV": "The film's work function less the substrate's, on the bare faces that join."}, "search": ["the learned potential PET-MAD, with D3's dispersion, relaxed 48 placings of 3 pairs of endings, and has a work of separation of 4.41 J/m² for this one", "YRh₂ ends, before relaxing and in one cell of its face, in Y, Rh at 0.5 Å, Y at 1.1 Å, Rh₃ at 2.7 Å"], "other_endings": ["in the same DFT with YRh₂ ending in Rh, Y at 0.5 Å, Rh₃ at 2.2 Å, which ranks 0.43 J/m² behind: contact potential +1.88 eV and work of separation 3.77 J/m², with a bare work function of 3.38 eV for YRh₂ and Rh–Rh nearest across (its joined cell's furthest atom, of Y, moved 0.14 Å)", "in the same DFT with YRh₂ ending in Y, Rh₃ at 1.6 Å, which ranks 1.72 J/m² behind: contact potential +2.82 eV and work of separation 2.49 J/m², with a bare work function of 2.44 eV for YRh₂ and Rh–Y nearest across (its joined cell's furthest atom, of Rh, moved 0.57 Å)"], "bonding": "shortest distance across 2.45 Å (Rh–Y, the film's atom first); contacts within 1.17 times their covalent radii and 0.7 Å of both atoms' shortest: Rh–Y 16.5 per nm² at 2.45–3.17 Å, Rh–Rh 12.4 per nm² at 2.70–2.71 Å", "structure": {"cell_A": [[5.29, 0.0, 0.0], [-2.645, 4.582, 0.0], [0.0, 0.0, 38.4]], "symbols": "Rh Rh Rh Y Rh Y Rh Rh Rh Y Rh Y Rh Rh Rh Y Rh Y Rh Rh Rh Rh Rh Rh Rh Rh Rh Rh Rh Rh Rh Rh Rh Rh Rh Rh Rh Rh Rh Rh Rh Rh", "substrate_atoms": 18, "positions_from_the_learned_potential_A": [[3.98, 0.75, 7.16], [1.31, 0.76, 7.17], [2.64, 3.06, 7.17], [-0.0, 3.05, 8.33], [2.65, 1.52, 9.24], [2.64, 4.58, 9.69], [1.31, 2.3, 11.33], [-1.3, 2.3, 11.33], [0.0, 4.56, 11.33], [0.0, 0.0, 12.97], [-0.0, 3.05, 13.52], [2.64, 1.53, 14.03], [-1.33, 3.83, 15.66], [1.35, 3.82, 15.65], [0.0, 1.5, 15.66], [2.65, 1.53, 17.33], [-2.64, 4.58, 17.89], [0.01, 3.06, 18.04], [2.64, 4.56, 31.24], [-0.0, 1.5, 29.07], [3.96, 0.75, 26.9], [2.64, 4.56, 24.72], [-0.01, 1.48, 22.54], [3.98, 0.73, 20.13], [1.32, 2.27, 31.24], [1.32, 3.79, 29.07], [-0.01, 3.04, 26.9], [1.32, 2.27, 24.68], [1.34, 3.81, 22.53], [-0.01, 3.03, 20.56], [-0.0, 4.56, 31.24], [2.64, 1.5, 29.07], [1.32, 0.75, 26.9], [-0.01, 4.57, 24.68], [2.64, 1.51, 22.38], [1.31, 0.73, 20.13], [3.96, 2.27, 31.24], [-1.33, 3.79, 29.07], [2.64, 3.04, 26.9], [3.96, 2.27, 24.68], [-1.36, 3.81, 22.53], [2.64, 3.05, 20.12]], "relaxed_positions_A": [[3.98, 0.75, 7.16], [1.31, 0.76, 7.17], [2.64, 3.06, 7.17], [-0.0, 3.05, 8.33], [2.65, 1.52, 9.24], [2.64, 4.58, 9.69], [1.31, 2.3, 11.33], [-1.3, 2.3, 11.33], [0.0, 4.56, 11.33], [0.0, 0.0, 12.97], [0.0, 3.05, 13.51], [2.65, 1.52, 14.04], [-1.34, 3.82, 15.64], [1.34, 3.83, 15.64], [-0.0, 1.51, 15.64], [2.64, 1.52, 17.37], [-2.65, 4.58, 17.87], [-0.0, 3.05, 18.08], [2.65, 4.56, 31.25], [0.01, 1.5, 29.09], [3.97, 0.75, 26.91], [2.65, 4.56, 24.73], [0.0, 1.48, 22.55], [3.98, 0.74, 20.13], [1.33, 2.27, 31.25], [1.33, 3.79, 29.09], [0.0, 3.04, 26.91], [1.33, 2.27, 24.7], [1.35, 3.81, 22.55], [0.01, 3.03, 20.54], [0.0, 4.56, 31.25], [2.65, 1.5, 29.09], [1.32, 0.75, 26.91], [0.0, 4.57, 24.69], [2.64, 1.51, 22.37], [1.32, 0.74, 20.11], [3.97, 2.27, 31.25], [-1.32, 3.79, 29.09], [2.65, 3.04, 26.91], [3.96, 2.27, 24.69], [-1.35, 3.81, 22.53], [2.65, 3.04, 20.1]], "largest_force_eV_per_A": 0.013}, "run_times": ["structure search with the learned potential PET-MAD and D3 (42 atoms): 106 s on 16 vCPUs (AMD EPYC).", "r²SCAN+rVV10 relaxation of a slab in our DFT code, 5 runs (18 to 42 atoms): 29 to 152 s each on 16 vCPUs (AMD EPYC, Intel Xeon).", "r²SCAN+rVV10 single point of a slab in our DFT code, 5 runs (18 to 42 atoms): 18 to 176 s each on 16 vCPUs (AMD EPYC, Intel Xeon).", "r²SCAN+rVV10 relaxation of a slab in our DFT code, 2 runs (18 atoms): 66 to 116 s each on 16 vCPUs (AMD EPYC).", "r²SCAN+rVV10 single point of a slab in our DFT code, 2 runs (18 atoms): 47 to 79 s each on 16 vCPUs (AMD EPYC, Intel Xeon)."]}